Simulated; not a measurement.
{"material": "amorphous SiO₂/largely crystalline HfO₂ with an oxide layer of Sr, at 10.9×10¹⁴ cations/cm²", "family": "thinner and thicker dipole layers between amorphous silica and largely crystalline hafnia", "design": {"dopant": "Sr", "codopant": null, "share": 50, "cations": 12}, "added_cations_1e14_per_cm2": {"Sr": 10.88}, "method": "Learned potentials made this structure. NEP89 quenched the two films, and PET-MAD relaxed them, and then, with every mass set to 25 u, melted the middle of the stack at 5000 K, held it at 3200 K for 4.5 ps, cooled it to 1400 K in 9 ps and then to 100 K, and relaxed it. r²SCAN at 500 eV (PAW, Γ point, dipole correction) then relaxed it for up to 12 steps, towards 0.12 eV/Å. Atoms tagged 0 stayed where the potentials put them, and those tagged 2 moved as one body. The undoped stacks' and crystalline oxides' values were calculated beforehand in the DFT code, with the same PAW files. A threshold shift is the vacuum step of a blank, which is the same stack with a layer of HfO₂, less this stack's. The blank's layer has as many cations as this one. What HSE06 adds to the blank is taken from a blank with eight. No cell was tested for whether bonds still join the silica to the hafnia.", "check_against_measurements": "At this dose the method failed its check. With La, Al and Y, mean shifts from the blank were 0.37 V off, where predicting no shift gives 0.29, though the three came out in the measured order. From the stack with no layer, which wasn't the check's zero, they were 0.20 V off. The measured values were interpolated or scaled from other doses, and the other elements and quantities are unchecked at this one. Measured with Sr alone, in other stacks: the most negative of five caps of unknown dose (Kirsch et al., Applied Physics Letters, 2008), whose shifts were 0.25 to 0.6 V in size (Sivasubramani et al., VLSI Symposium 2007).", "limits": "There is no silicon channel, gate metal or fixed charge, and the layer was put at the interface by hand. The potentials have no explicit long-range electrostatics. PET-MAD's energies favour large dipoles more than r²SCAN's do, so it probably exaggerates differences between layers. The slab's free faces can set its gap. The melt's height is fixed by an assumed volume for each oxide, which the added thickness mostly repeats.", "note": "This is one small glass. Its step scatters from glass to glass by 0.6 to 1.2 V, depending on the layer, so only the mean of many is a prediction. A state's shares are as the DFT code divides it among the atoms, and another division would give other shares.", "zero_of_the_shifts": "The blank only adds HfO₂ to HfO₂, which should shift nothing, yet its vacuum step lies 0.41 ± 0.05 V from that of the stack with no layer, for an unknown cause. So the zero of these shifts is unsure by about that much, and those from the blank were mostly more negative than the measured ones.", "threshold_shift_of_all_cells_V": {"mean": -1.608, "standard_error": 0.092, "cells": 128, "mean_from_the_stack_with_no_layer": -1.198}, "r2SCAN": {"vacuum_step_hafnia_less_silica_eV": -0.43, "slab_gap_eV": 3.9, "highest_filled_state_shares": {"Si": 0.0, "O": 0.95, "Hf": 0.03, "Sr": 0.01}, "lowest_empty_state_shares": {"Si": 0.05, "O": 0.57, "Hf": 0.05, "Sr": 0.34}, "threshold_shift_V": -1.093, "largest_force_left_eV_per_angstrom": 0.083, "dopants": {"Sr": {"effective_coordination_number": 5.16, "oxygen_bond_angstrom": 2.514, "share_of_its_oxygens_on_Si": 0.4, "share_of_its_oxygens_on_Hf": 0.67}}, "Si_O_Si_bridges": 43, "oxygens_on_one_Si": 11, "O_O_bonds": 0}, "structure_from_the_learned_potentials": {"cell_angstrom": [10.5, 10.5, 30.0], "elements": "Si O O O O O O O O O Si Si O Si O O O O O Si O O Si Si Si O O Si O O O O O Si Si Si Si O O O Si O Si O O Si O Si O O O O O O O Si Si O O Si O Si Si O O Si O O O O O Si Hf Hf O Hf Hf O O O Hf O Hf O O O O O O O O O O O Hf Hf O O O O O O O O O O O Hf O O O Hf O Hf Hf O Hf O O Hf O Hf Hf O O Hf O O Hf O O Hf Hf O Hf O O O Hf O Hf O O Hf O Sr O Sr O O O Sr Sr O O O O Sr Sr Sr Sr O O Sr Sr Sr Sr O", "tags": "010010000000111110100001100110100011110101010110101010110010011000011110111212122212222222211122112221121221121212111212122211122111212111121221111111111111111111111111", "positions_angstrom": [[1.001, 0.464, 6.051], [0.456, 9.22, 9.883], [0.733, 9.462, 5.424], [10.414, 1.648, 5.709], [0.329, 9.666, 13.88], [9.079, 9.995, 8.388], [3.467, 5.588, 7.263], [7.79, 6.24, 5.063], [2.524, 7.428, 5.438], [0.857, 7.606, 7.376], [3.625, 1.691, 6.514], [9.263, 5.832, 5.646], [9.132, 5.843, 11.766], [4.943, 10.064, 11.936], [4.863, 0.582, 10.582], [4.293, 0.185, 13.23], [8.786, 8.635, 12.608], [1.061, 4.887, 7.612], [0.77, 7.716, 11.941], [0.24, 6.236, 8.006], [2.949, 3.075, 7.001], [9.174, 3.035, 7.742], [0.988, 7.881, 5.773], [8.686, 4.437, 11.273], [4.118, 7.734, 10.216], [4.939, 6.402, 5.115], [7.831, 2.153, 5.685], [9.314, 1.794, 10.693], [0.228, 6.546, 9.589], [4.55, 7.909, 7.195], [3.927, 6.282, 11.109], [6.599, 3.22, 7.742], [0.977, 0.293, 7.657], [2.572, 4.368, 7.875], [3.458, 4.702, 10.969], [0.052, 10.393, 8.896], [1.008, 7.781, 10.347], [7.618, 9.126, 10.283], [10.41, 6.859, 5.053], [10.334, 7.108, 14.269], [3.802, 6.824, 6.23], [8.769, 0.688, 11.772], [9.294, 2.764, 6.119], [8.016, 4.637, 9.735], [5.089, 1.95, 5.847], [8.006, 9.717, 11.743], [2.892, 4.273, 9.463], [7.906, 3.385, 8.72], [7.95, 2.15, 9.845], [3.947, 0.714, 7.748], [6.564, 10.06, 12.42], [9.305, 6.053, 7.27], [0.006, 1.224, 9.818], [6.349, 5.993, 7.225], [4.633, 8.498, 11.658], [3.44, 9.153, 18.072], [7.565, 9.588, 8.719], [6.233, 4.165, 5.288], [2.524, 7.76, 9.851], [6.339, 5.727, 5.618], [6.504, 0.295, 8.493], [4.892, 0.094, 8.945], [10.345, 8.312, 13.211], [2.498, 0.951, 5.603], [7.126, 8.416, 7.7], [6.422, 2.822, 6.156], [9.533, 4.225, 5.393], [7.548, 3.938, 12.31], [5.517, 7.026, 9.47], [4.861, 4.005, 11.337], [4.425, 9.124, 9.256], [5.906, 7.376, 7.93], [1.649, 3.19, 20.787], [8.812, 3.172, 20.632], [7.397, 2.092, 19.634], [8.808, 7.124, 24.518], [5.247, 8.599, 20.788], [1.804, 8.378, 22.934], [1.121, 6.971, 20.418], [1.807, 0.403, 23.129], [3.557, 9.79, 23.418], [5.307, 8.378, 22.936], [4.088, 6.1, 17.13], [0.06, 5.974, 24.942], [3.557, 3.167, 24.889], [8.807, 5.651, 23.132], [0.057, 8.414, 24.891], [5.305, 3.127, 22.932], [7.053, 3.166, 24.888], [7.056, 8.416, 24.893], [3.558, 0.727, 24.942], [5.043, 2.106, 17.829], [3.507, 4.35, 21.351], [3.654, 9.819, 21.358], [3.557, 4.539, 23.418], [0.057, 9.789, 23.42], [6.882, 4.431, 21.204], [3.423, 6.628, 15.3], [0.058, 3.166, 24.887], [7.056, 0.727, 24.947], [1.807, 3.129, 22.933], [6.262, 5.786, 14.073], [0.149, 6.13, 17.43], [3.558, 5.976, 24.945], [10.486, 4.446, 21.284], [8.806, 8.378, 22.936], [5.309, 0.402, 23.128], [0.11, 0.577, 18.31], [4.855, 9.394, 18.924], [5.306, 5.653, 23.129], [9.813, 3.222, 11.289], [7.056, 9.789, 23.422], [0.207, 9.494, 21.295], [1.808, 7.123, 24.516], [5.042, 5.494, 20.698], [4.781, 4.934, 18.814], [7.155, 2.127, 17.611], [8.806, 0.402, 23.133], [5.918, 2.85, 14.305], [5.308, 1.874, 24.516], [9.022, 9.983, 19.193], [8.807, 1.874, 24.518], [5.306, 7.124, 24.518], [7.055, 5.977, 24.942], [3.047, 2.077, 19.946], [3.174, 2.962, 18.098], [3.799, 7.193, 20.927], [0.058, 0.726, 24.943], [1.808, 1.876, 24.516], [10.496, 2.011, 20.247], [8.975, 7.131, 19.617], [2.022, 8.579, 20.8], [7.056, 4.54, 23.417], [10.415, 9.906, 16.812], [0.058, 4.539, 23.417], [9.112, 4.284, 19.044], [3.417, 4.193, 16.487], [2.112, 9.674, 18.953], [8.921, 8.759, 20.706], [1.81, 5.654, 23.126], [7.366, 4.152, 14.54], [3.553, 8.417, 24.888], [8.806, 3.128, 22.934], [0.071, 5.775, 19.327], [5.816, 7.065, 16.874], [1.156, 7.989, 16.107], [3.64, 9.616, 16.548], [0.372, 5.091, 13.175], [1.64, 1.884, 17.429], [2.414, 4.438, 12.164], [9.33, 3.603, 14.586], [4.646, 1.078, 15.54], [6.404, 6.104, 11.614], [1.672, 4.252, 19.054], [6.964, 0.509, 16.418], [6.273, 7.056, 20.096], [7.044, 9.574, 21.246], [5.116, 8.031, 14.69], [6.076, 2.201, 11.977], [10.42, 3.791, 16.801], [5.229, 1.734, 20.795], [7.338, 3.863, 16.61], [9.248, 1.781, 17.433], [7.312, 5.683, 18.34], [7.141, 9.079, 17.821], [4.025, 4.576, 14.06], [9.413, 0.688, 15.079], [3.076, 7.534, 18.041]]}, "structure_after_r2SCAN": {"cell_angstrom": [10.5, 10.5, 30.0], "elements": "Si O O O O O O O O O Si Si O Si O O O O O Si O O Si Si Si O O Si O O O O O Si Si Si Si O O O Si O Si O O Si O Si O O O O O O O Si Si O O Si O Si Si O O Si O O O O O Si Hf Hf O Hf Hf O O O Hf O Hf O O O O O O O O O O O Hf Hf O O O O O O O O O O O Hf O O O Hf O Hf Hf O Hf O O Hf O Hf Hf O O Hf O O Hf O O Hf Hf O Hf O O O Hf O Hf O O Hf O Sr O Sr O O O Sr Sr O O O O Sr Sr Sr Sr O O Sr Sr Sr Sr O", "tags": "010010000000111110100001100110100011110101010110101010110010011000011110111212122212222222211122112221121221121212111212122211122111212111121221111111111111111111111111", "positions_angstrom": [[1.001, 0.464, 6.051], [0.463, 9.256, 9.886], [0.733, 9.462, 5.424], [10.414, 1.648, 5.709], [0.325, 9.828, 13.74], [9.079, 9.995, 8.388], [3.467, 5.588, 7.263], [7.79, 6.24, 5.063], [2.524, 7.428, 5.438], [0.857, 7.606, 7.376], [3.625, 1.691, 6.514], [9.263, 5.832, 5.646], [9.183, 5.897, 11.706], [4.93, 10.176, 11.908], [4.858, 0.666, 10.547], [4.348, 0.371, 13.196], [8.778, 8.665, 12.576], [1.061, 4.887, 7.612], [0.785, 7.769, 11.926], [0.24, 6.236, 8.006], [2.949, 3.075, 7.001], [9.174, 3.035, 7.742], [0.988, 7.881, 5.773], [8.73, 4.481, 11.245], [4.113, 7.79, 10.235], [4.939, 6.402, 5.115], [7.831, 2.153, 5.685], [9.317, 1.83, 10.685], [0.239, 6.571, 9.582], [4.55, 7.909, 7.195], [3.915, 6.358, 11.145], [6.599, 3.22, 7.742], [0.977, 0.293, 7.657], [2.572, 4.368, 7.875], [3.513, 4.755, 10.942], [0.045, 10.414, 8.895], [1.018, 7.814, 10.331], [7.618, 9.139, 10.284], [10.41, 6.859, 5.053], [10.37, 7.27, 14.267], [3.802, 6.824, 6.23], [8.778, 0.721, 11.759], [9.294, 2.764, 6.119], [8.064, 4.658, 9.698], [5.089, 1.95, 5.847], [8.004, 9.764, 11.735], [2.891, 4.31, 9.459], [7.906, 3.385, 8.72], [7.943, 2.164, 9.847], [3.947, 0.714, 7.748], [6.558, 10.106, 12.39], [9.305, 6.053, 7.27], [-0.003, 1.255, 9.795], [6.349, 5.993, 7.225], [4.586, 8.611, 11.662], [3.524, 9.587, 17.941], [7.565, 9.588, 8.719], [6.233, 4.165, 5.288], [2.528, 7.79, 9.819], [6.339, 5.727, 5.618], [6.504, 0.295, 8.493], [4.898, 0.123, 8.944], [10.348, 8.43, 13.171], [2.498, 0.951, 5.603], [7.126, 8.416, 7.7], [6.422, 2.822, 6.156], [9.533, 4.225, 5.393], [7.574, 4.03, 12.271], [5.5, 7.057, 9.468], [4.967, 4.12, 11.183], [4.438, 9.154, 9.254], [5.906, 7.376, 7.93], [1.789, 3.726, 20.661], [8.975, 3.674, 20.506], [7.55, 2.599, 19.517], [8.93, 7.685, 24.377], [5.362, 9.146, 20.652], [1.927, 8.939, 22.792], [1.254, 7.491, 20.277], [1.93, 0.965, 22.987], [3.679, 10.351, 23.276], [5.429, 8.939, 22.794], [4.18, 6.53, 17.031], [0.183, 6.535, 24.8], [3.679, 3.728, 24.747], [8.93, 6.213, 22.991], [0.18, 8.975, 24.749], [5.428, 3.689, 22.791], [7.176, 3.727, 24.746], [7.179, 8.978, 24.752], [3.681, 1.288, 24.801], [5.179, 2.547, 17.746], [3.618, 4.899, 21.209], [3.772, 10.363, 21.208], [3.68, 5.1, 23.276], [0.18, 10.35, 23.279], [7.004, 4.999, 21.048], [3.539, 7.042, 15.191], [0.18, 3.727, 24.745], [7.179, 1.288, 24.805], [1.93, 3.69, 22.791], [6.389, 6.058, 13.958], [0.336, 6.582, 17.292], [3.68, 6.538, 24.803], [10.617, 4.982, 21.14], [8.929, 8.94, 22.794], [5.432, 0.964, 22.987], [0.258, 0.999, 18.189], [4.94, 9.873, 18.756], [5.428, 6.214, 22.988], [9.834, 3.253, 11.263], [7.179, 10.35, 23.281], [0.312, 10.02, 21.143], [1.931, 7.685, 24.374], [5.153, 6.044, 20.575], [4.892, 5.407, 18.71], [7.298, 2.505, 17.503], [8.929, 0.963, 22.992], [5.938, 3.167, 14.269], [5.43, 2.435, 24.374], [9.139, 10.433, 19.026], [8.929, 2.436, 24.376], [5.429, 7.685, 24.377], [7.178, 6.538, 24.801], [3.165, 2.578, 19.852], [3.296, 3.411, 17.989], [3.925, 7.737, 20.834], [0.18, 1.288, 24.801], [1.931, 2.437, 24.374], [10.63, 2.527, 20.125], [9.082, 7.616, 19.462], [2.134, 9.104, 20.683], [7.178, 5.101, 23.276], [10.632, 10.357, 16.674], [0.181, 5.101, 23.275], [9.272, 4.77, 18.9], [3.527, 4.625, 16.379], [2.211, 10.156, 18.809], [9.04, 9.246, 20.566], [1.932, 6.215, 22.984], [7.439, 4.42, 14.461], [3.676, 8.978, 24.746], [8.929, 3.689, 22.792], [0.199, 6.295, 19.186], [5.92, 7.451, 16.744], [1.316, 8.395, 15.934], [3.685, 9.996, 16.399], [0.47, 5.278, 13.113], [1.778, 2.333, 17.309], [2.514, 4.448, 12.166], [9.406, 3.841, 14.488], [4.711, 1.442, 15.511], [6.518, 6.232, 11.538], [1.816, 4.739, 18.908], [7.076, 0.884, 16.319], [6.359, 7.608, 19.894], [7.172, 10.099, 21.096], [5.268, 8.394, 14.57], [6.04, 2.319, 12.018], [10.54, 4.229, 16.72], [5.372, 2.304, 20.658], [7.436, 4.241, 16.517], [9.383, 2.192, 17.296], [7.392, 6.062, 18.26], [7.223, 9.434, 17.716], [4.106, 4.959, 14.013], [9.572, 1.071, 14.965], [3.182, 7.97, 17.942]]}, "run_times": ["melt and quench of 2 cells with the learned potential PET-MAD, 64 runs (168 atoms): 3,206 to 5,577 s each on 4 vCPUs (AMD EPYC, Intel Xeon).", "r²SCAN relaxation, 128 runs (168 atoms): 98 to 1,326 s each on 16 vCPUs (AMD EPYC, Intel Xeon).", "HSE06 single point, 4 runs (168 atoms): 426 to 1,154 s each on 16 vCPUs (AMD EPYC, Intel Xeon)."]}